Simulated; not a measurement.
{"step": "SiH4* + I* → SiH3* + HI*", "covered_by": "I*, 8 in the cell, or 5.9 a nm²", "face": "Mo₃Si(110)", "about": "Part of a network of reactions for the thermal atomic layer deposition of Mo3Si on itself. The slab was cut from the crystal at rev-vdW-DF2's lattice (a = 4.891 Å), and is 6.7 Å thick, with its lowest 44% of atoms held and Si outermost. In rev-vdW-DF2 it had the lowest surface energy of 15 endings of 5 low-index faces that aren't polar, each in its smallest cell, at chemical potentials midway between those of the film's equilibria with its two neighbouring solids. In rev-vdW-DF2's tests of this slab with Cl, CO and an adatom, a finer k-mesh than the energies' moved an energy of adsorption by up to 0.008 eV (0.5%), a wider cell (where the site was the same) by 0.005 eV (0.3%), and more held layers by 0.05 eV (3.1%), where the percentages are of those energies' mean size.", "method": "Plane-wave PAW DFT in our DFT code. rev-vdW-DF2 made the structures and vibrations, from starts that learned potentials proposed, and r²SCAN+rVV10, optB88-vdW and RPBE are single points on those structures. optB88-vdW is close kin to rev-vdW-DF2, so their agreement shows little. RPBE has no dispersion, so it binds large fragments too weakly, to the slab and to each other. A star marks what is adsorbed. Energies are electronic, with no zero-point energy unless they say so. PET-MAD ran with D3 dispersion. The slab is Mo48Si24, with its lowest 32 atoms held, in a cell of 1.35 nm² by 22.5 Å, with a dipole correction. Its k-mesh is 2×2 shifted for structures and 3×3 shifted for energies, which are extrapolated from a Gaussian smearing of 0.2 eV. Each energy had a search for lower electronic states. rev-vdW-DF2's also tested for a magnet, and the other methods have spin only where it found one. In a bond or a structure the slab's atoms are marked (s) and the layer's (l), and z is from the slab's highest atom under the layer alone. Atoms count as bonded within 1.22 times the sum of their covalent radii plus 0.1 Å, and hollows of different stacking aren't told apart. Wavenumbers are with the slab held still, so by the reduced mass the stretch of a bond to one of its atoms is too low, by up to about half where that atom is much the lighter. The layer is held still too, so the stretch of a heavy atom's bond to one of its light atoms can be several times too low. The layer's copies are spectators, and whatever the equation names is added to them. Every structure has that same count, which stay whole on the slab but are arranged anew, and its energy is taken against the layer alone, as its own search arranged it, which needn't be the lowest way. What is added can squeeze the spectators into the rest of a small cell, which can cost more than on a wide face at this coverage. Only a metal atom that is added, bare or in a complex, may bond to spectators, and not if one of its ligands is their like. Any other bond to one counts as another species, and so as another step. Whether such a layer would form, or last at a process's temperature, isn't tested here. Each reactant and product is at its lowest found, in a cell of its own with the whole layer. But SiH4* was sought by landing the free molecule, so a lower form may lie behind a barrier. A path may pass through such a form, and the values still count from the given one.", "the_layer_alone_in_rev-vdW-DF2": {"copies_by_their_bonds": {"I to 1 Mo and 1 Si": 8}}, "search": "The learned potential PET-MAD began 18 scans and 40 guesses with the bonds half made, tried tops in 112 further arrangements of the spectators, and refined the lowest. A further search put DFT's top on the clean face among the spectators. DFT tried only the lowest few paths, and a lower one may exist. Moves between sites, of the spectators too, are taken to be faster than the step.", "known_errors": ["Against 15 barriers of small molecules on Ru, Rh, Ir and NiAl, derived from measurements (three are those of functionals that match molecular beams, one of them RPBE), the mean absolute error was 0.41 eV (46% of the mean size) in rev-vdW-DF2, 0.50 (55%) in r²SCAN+rVV10, 0.35 (39%) in optB88-vdW and 0.16 (18%) in RPBE. On average rev-vdW-DF2 put the 7 from the gas 0.56 eV (77%) too low, the 5 splittings on the surface 0.29 eV (31%) too low and the 3 recombinations 0.28 eV (22%) too high. In rev-vdW-DF2, 29 differences between them of over 0.2 eV (0.87 on average) were 58% off, and 86% had the right sign. So rev-vdW-DF2 missed our pass mark (0.2 eV and 25%, with differences under 50% off and 85% right in sign). RPBE met it. Trends between faces are barely tested. No measured case had a halogen, a precursor or a large ligand, or was on Mo or a silicide.", "That check is of clean faces. Among spectators only two values were checked, water's binding among O on Ru and CO's barrier to burning among O on Rh (with 0.44 of a layer, against the measured 0.5), and the mean absolute error was 0.18 eV (20% of the mean size) in rev-vdW-DF2, 0.33 (37%) in r²SCAN+rVV10, 0.18 (21%) in optB88-vdW and 0.27 (30%) in RPBE. These are too few for a pass.", "A lower arrangement may exist. A fragment that is no step's reactant has seldom had such a start.", "Of 161 random states and tops on covered faces, a search twice as long from another seed found one lower by over 0.1 eV for 29 (18%), by 1.12 eV at most, and only a higher one for 25. It found one for 1 of the 2 that had none.", "In 14 random cases with no spin in the narrower cells, VASP's r²SCAN+rVV10 gave the saddles' heights over their two ends within 0.008 eV of this program's on average (1.0% of their mean size), and 0.04 eV at worst."], "outcome": "The top is a saddle that was converged on DFT's forces, with a negative curvature along its mode. DFT relaxations from its two sides gave the structures before and after it. Those could stop at 0.05 eV/Å, so either may be a shelf and no true minimum.", "top_above_the_reactants_eV": {"covered": {"rev-vdW-DF2": 1.05, "r²SCAN+rVV10": 1.15, "optB88-vdW": 1.21, "RPBE": 1.73, "range": "0.68 eV, 53% of their mean size (0.16 eV without RPBE)"}, "clean": {"rev-vdW-DF2": 1.64, "r²SCAN+rVV10": 1.71, "optB88-vdW": 1.59, "RPBE": 1.64}}, "top_above_the_products_eV": {"covered": {"rev-vdW-DF2": 0.66, "r²SCAN+rVV10": 0.85, "optB88-vdW": 0.64, "RPBE": 1.36, "range": "0.72 eV, 82% of their mean size (0.21 eV without RPBE)"}, "clean": {"rev-vdW-DF2": 0.53, "r²SCAN+rVV10": 0.6, "optB88-vdW": 0.39, "RPBE": 0.52}}, "reaction_energy_eV": {"covered": {"rev-vdW-DF2": 0.39, "r²SCAN+rVV10": 0.31, "optB88-vdW": 0.57, "RPBE": 0.38, "range": "0.26 eV, 63% of their mean size (0.26 eV without RPBE)", "signs": "agree"}, "clean": {"rev-vdW-DF2": 1.11, "r²SCAN+rVV10": 1.11, "optB88-vdW": 1.19, "RPBE": 1.12}}, "rise_of_the_top_from_the_clean_face_eV": {"rev-vdW-DF2": 1.9, "r²SCAN+rVV10": 2.12, "optB88-vdW": 1.94, "RPBE": 2.58, "range": "0.68 eV, 32% of their mean size (0.22 eV without RPBE)", "signs": "agree"}, "rates": {"about": "By transition-state theory, at kT/h over the highest in free energy of the top and the two sides, with no tunnelling, diffusion or count of equivalent paths. Where two fragments meet, a constant is per site, and is to be multiplied by both coverages. The adsorbate's atoms vibrate harmonically on a rigid slab, with imaginary modes and those under 50 cm⁻¹ raised to that, which understates the entropy of what is loosely bound. They leave out the layer's own vibrations and the entropy of its arrangements.", "°C": [200, 300, 400], "forward": {"rev-vdW-DF2_zero_point_change_to_the_top_eV": -0.08, "rev-vdW-DF2_prefactor_over_the_top_at_300_°C_per_s": "1.7e+10", "log10_rate_constant_per_s": {"rev-vdW-DF2": [0.0, 1.7, 3.0], "r²SCAN+rVV10": [-1.1, 0.8, 2.2], "optB88-vdW": [-1.7, 0.3, 1.8], "RPBE": [-7.3, -4.3, -2.2], "range": [7.3, 6.0, 5.2], "range_without_RPBE": [1.7, 1.4, 1.2]}}, "backward": {"rev-vdW-DF2_zero_point_change_to_the_top_eV": -0.01, "rev-vdW-DF2_prefactor_over_the_top_at_300_°C_per_s": "7.0e+11", "log10_rate_constant_per_s": {"rev-vdW-DF2": [4.9, 6.1, 7.0], "r²SCAN+rVV10": [2.9, 4.5, 5.6], "optB88-vdW": [5.1, 6.3, 7.1], "RPBE": [-2.5, 0.0, 1.7], "range": [7.6, 6.3, 5.4], "range_without_RPBE": [2.2, 1.8, 1.5]}}}, "in_rev-vdW-DF2": {"apart": {"SiH4*": "it lies clear of the slab", "I*": "I to 1 Mo and 1 Si", "HI*": "it lies clear of the slab", "SiH3*": "Si to 2 Mo and 2 Si; H to 1 Mo (×2)"}, "along_the_path": {"before": {"eV_against_the_top_on_the_structures_mesh": -0.64, "parting_Si1–H4_Å": 1.75, "forming_H4–I6_Å": 3.21, "bonded": "Si to 1 Mo and 1 Si; H to 1 Mo; H to 1 Si; I to 1 Mo"}, "top": {"eV_against_the_top_on_the_structures_mesh": 0.0, "parting_Si1–H4_Å": 2.2, "forming_H4–I6_Å": 1.8, "bonded": "Si to 1 Mo and 1 Si; H to 1 Mo; I to 1 Mo"}, "after": {"eV_against_the_top_on_the_structures_mesh": -0.11, "parting_Si1–H4_Å": 3.24, "forming_H4–I6_Å": 1.81, "bonded": "Si to 1 Mo and 1 Si; H to 1 Mo; I to 1 Mo"}}, "at_the_top": {"bonds_to_the_slab_Å": {"Si1–Si(s)": [2.34], "Si1–Mo(s)": [2.67], "H3–Mo(s)": [1.82], "I6–Mo(s)": [2.91]}, "own_bonds_Å": {"Si1–H2": 1.49, "Si1–H3": 1.64, "Si1–H5": 1.48, "H4–I6": 1.8}, "bader_charge_e": -0.08, "bader_charges_e": {"Si1": 1.8, "H2": -0.62, "H3": -0.56, "H4": -0.05, "H5": -0.63, "I6": -0.02}, "work_function_eV": {"the_layer_alone": 4.83, "with_it": 4.97}, "wavenumbers_cm-1": "124i 61 78 96 174 287 328 428 485 546 631 790 814 872 1328 1506 2150 2180", "to_the_nearest_spectators_Å": ["H5–I(l) 3.44", "Si1–I(l) 3.45", "I6–I(l) 3.74"], "structure_Å": "Si1 0.00 0.00 1.79; H2 0.75 0.41 3.01; H3 -0.35 1.51 1.24; H4 0.35 -2.17 1.80; H5 -1.29 -0.67 2.08; I6 -0.67 -3.57 2.31; Mo(s) -0.27 1.24 -0.56; Si(s) 1.31 -0.84 0.03; Mo(s) -1.09 -4.13 -0.52; I(l) -4.70 -1.10 2.23; I(l) -2.71 1.85 2.84; I(l) -1.33 -7.24 2.04"}}, "notes": ["SiH4* is bound differently on the clean face (Si to 2 Mo and 2 Si; H to 1 Mo (×2)), so the two faces' values are of unlike states.", "HI* is bound differently on the clean face (I to 1 Mo), so the two faces' values are of unlike states."], "doubts": ["Some of these results are doubtful; see the notes after them."], "notes_on_the_results": {"doubts": ["In rev-vdW-DF2 1 of 4 starts of HI* on the clean face didn't stay as they were. The lowest of those became H* + I*, 0.94 eV below the given state, which may be short-lived.", "In rev-vdW-DF2 1 of 5 starts of SiH3* didn't stay as they were. The lowest of those bonded to a spectator, or changed or pushed off one, 0.17 eV below the given state, which may be short-lived."]}, "run_times": ["a search for a fragment's layers with the learned potential PET-MAD (84 atoms): 1,198 s on 16 vCPUs (AMD EPYC).", "anneals by molecular dynamics, and relaxations with a learned potential, and not DFT (80 atoms): 90 s on one shared H100.", "relaxations with a learned potential, and not DFT (80 atoms): 1 s on one shared H100.", "rev-vdW-DF2 relaxation of a slab in our DFT code, 3 runs (80 atoms): 91 to 98 s each on 16 vCPUs (AMD EPYC).", "rev-vdW-DF2 single point on a slab in our DFT code, with a search for lower electronic states, 3 runs (80 to 86 atoms): 39 to 687 s each on 16 vCPUs (AMD EPYC, Intel Xeon).", "a search for a fragment's poses with the learned potential PET-MAD (77 atoms): 244 s on 16 vCPUs (AMD EPYC).", "a search for a step's saddles with the learned potential PET-MAD, 3 runs (78 to 86 atoms): 889 to 4,932 s each on 16 vCPUs (AMD EPYC, Intel Xeon).", "a search for a fragment's poses among spectators with the learned potential PET-MAD (85 atoms): 519 s on 16 vCPUs (AMD EPYC).", "rev-vdW-DF2 search for a saddle and its ends in our DFT code, with the learned potential PET-MAD choosing the steps (86 atoms): 813 s on 16 vCPUs (Intel Xeon).", "r²SCAN+rVV10 single point on a slab in our DFT code, with a search for lower electronic states, 2 runs (80 to 86 atoms): 170 to 388 s each on 16 vCPUs (AMD EPYC, Intel Xeon).", "optB88-vdW single point on a slab in our DFT code, with a search for lower electronic states, 2 runs (80 to 86 atoms): 84 to 86 s each on 16 vCPUs (AMD EPYC, Intel Xeon).", "RPBE single point on a slab in our DFT code, with a search for lower electronic states, 2 runs (80 to 86 atoms): 46 to 51 s each on 16 vCPUs (AMD EPYC).", "rev-vdW-DF2 force constants of an adsorbate by finite differences in our DFT code (86 atoms): 650 s on 16 vCPUs (AMD EPYC)."]}